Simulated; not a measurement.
{"formula": "As2P", "space_group": "C2/m", "property": "band gap", "method": {"name": "HSE06, without phonons or spin–orbit coupling, but for the values that name the coupling", "program": "dft", "known_error": "In our tests on 150 semiconductors to which it gave 1 to 4 eV, HSE06 missed the measured gap by 0.3 eV on average, and was up to about 1 eV too narrow in ionic ones."}, "notes": ["Coordinates of k are in the reciprocal axes of the conventional cell."], "caution": "The crystal's structure or ground state is in some doubt; see the notes after the results.", "structure": {"cell": {"a": 13.554, "b": 3.495, "c": 7.327, "beta": 117.38}, "sites": [["As", "4i", 0.0669, 0, 0.4279], ["As", "4i", 0.3224, 0, 0.0627], ["P", "4i", 0.3149, 0, 0.3777]], "relaxed_in": "r²SCAN+rVV10", "starting_structure": "a calculated one from the Alexandria database"}, "values": {"band_gap_eV": 1.48, "gap_type": "indirect", "valence_top_at": "zone-boundary point k = (0, 0, 0.5)", "conduction_bottom_at": "zone-boundary point k = (1, 0, −0.5)", "least_direct_gap_eV": 1.6, "least_direct_gap_at": "zone-boundary point k = (0, 0, 0.5)", "band_gap_with_spin_orbit_eV": 1.47}, "ground_state": {"method": "r²SCAN+rVV10", "program": "dft", "energy_above_hull_meV_per_atom": 68, "band_gap_eV": 1.14, "magnetic_order": "none"}, "notes_on_the_results": {"notes": ["The gap with spin–orbit coupling is HSE06's, less the 0.01 eV that the coupling takes from the gap in r²SCAN on this structure.", "The remaining notes are on the crystal's structure and ground state.", "Another structure of this formula, one from Alexandria in space group Cm, lies 26 meV per atom below the crystal."]}, "run_times": {"this_property": ["HSE06 single point with band energies (6 atoms, 108 k-points, bands at 4 k-points): 14 s on 16 vCPUs (AMD EPYC).", "r²SCAN single point, 2 runs (6 atoms): 5 s (64 k-points) and 9 s (240 k-points) on 4 vCPUs (AMD EPYC).", "r²SCAN single point with band energies, 4 runs (6 atoms, 64 k-points): from 6 s (bands at 11 k-points) to 10 s (bands at 113 k-points) on 4 vCPUs (AMD EPYC), summing to 30 s.", "r²SCAN+SOC single point with band energies (6 atoms, 64 k-points, with a search for the band edges over many further k-points): 8 s on 16 vCPUs (AMD EPYC).", "Together these used 8.8 vCPU-minutes.", "Of these, the runs added for a study of the band edges with spin–orbit coupling (methods run: r²SCAN, r²SCAN+SOC) used 5.1 vCPU-minutes.", "A calculation may also rest on runs that weren't added for it."]}}